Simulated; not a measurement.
{"formula": "K2Se", "space_group": "Fm-3m", "property": "large polarons", "method": {"name": "r²SCAN+rVV10, by Fröhlich's model and Feynman's solution of it, from the band masses, the Born charges and the vibrations at Γ, with the response to a field in r²SCAN", "program": "dft", "known_error": "In our tests on six simple semiconductors and halides, the electrons' coupling lay within 20% of the value that follows from measurements in five (listed by Devreese, arXiv:cond-mat/0004497) and was half of it in CuCl (whose measured phonon we took from memory), and holes, edges of d or f bands and compounds of Pb, Bi or Po weren't tested."}, "notes": ["Spin–orbit coupling is left out. Where an edge is made of the levels of Se, other than s levels, it can change that carrier's mass severalfold, and the other values change with the mass.", "Masses are in electron masses, at the polar phonons' energy from each band edge, and α is the Fröhlich coupling. The model leaves out short-range forces, which can trap a carrier whatever its α.", "The remaining notes are on the crystal's structure and ground state.", "The gap in r²SCAN+rVV10 is typically 20 to 30% too narrow, by our tests."], "structure": {"cell": {"a": 7.628}, "sites": [["K", "8c", 0.25, 0.25, 0.25], ["Se", "4a", 0, 0, 0]], "relaxed_in": "r²SCAN+rVV10", "starting_structure": "a measured one from the Crystallography Open Database"}, "values": {"electron_frohlich_coupling": 2.06, "electron_polaron_binding_meV": 46, "electron_polaron_mass_m_e": 0.5, "hole_frohlich_coupling": 10.8, "hole_polaron_binding_meV": null, "hole_polaron_mass_m_e": null, "mean_longitudinal_polar_phonon_meV": 21}, "ground_state": {"method": "r²SCAN+rVV10", "program": "dft", "energy_above_hull_meV_per_atom": 0, "magnetic_order": "none"}, "notes_on_the_results": {"notes": ["ε∞ is 3.08 and ε₀ is 5.48, and 1/ε∞ − 1/ε₀, as a mean over directions, is 0.142. The longitudinal polar modes that screen most lie at about 21 meV.", "Electrons, at Γ: the conductivity mass is 0.33, and α uses ⟨√m⟩² = 0.33. Summed over the polar modes, α is 2.06, and with a mean phonon of 21 meV the length √(ħ/2mω) is 23.1 Å. The polaron is bound by 45.6 meV, and its mass is 0.50.", "Holes, at X: the conductivity mass is 14, and α uses ⟨√m⟩² = 9.1, over 2 bands. Summed over the polar modes, α is 10.83, and with a mean phonon of 21 meV the length √(ħ/2mω) is 4.4 Å. The polaron is bound by 329 meV, and its mass is 3100. With the band's anisotropy, the coupling adds to the polaron's mass, to first order, as α = 13.24 would in a round band. The bands' mixing, which is left out, would make the polaron heavier. By direction and band, the masses run from about 1.2 to 47 or more, so one mass stands for them only roughly. The polaron's binding and mass count as no value, since so strongly coupled a carrier may well trap itself and hop, which a large polaron's model doesn't describe. Many carriers would lie further from the edge than the band was followed, so the conductivity mass and the polaron's mass are rough.", "Each band within 0.12 eV of an edge is calculated out to 0.4 Å⁻¹ from it, and interpolated smoothly between the calculated directions. The conductivity mass is from the carriers' mean squared speed in those bands, by Boltzmann's weights. Their kT is set to two fifths of the phonons' energy, so that a parabolic band's current would be carried at that energy.", "For the coupling and the range of masses, a band is taken as a parabola in each direction, which understates α and the polaron's mass where it flattens further out. Where it doesn't reach the phonons' energy, the parabola is fitted where it comes nearest to that, and is rough. In the coupling, a split-off band counts by its Boltzmann factor at 300 K, or is left out if it's over 0.04 eV away and flat in some direction. A polaron's mass is the conductivity mass times the factor that Feynman's whole solution gives for the ellipsoid that best fits its band."]}, "run_times": {"this_property": ["r²SCAN+rVV10 finite-difference Γ-point phonons with their ground state (3 atoms, 5×5×5 k-mesh): 12 s on 4 vCPUs (AMD EPYC).", "r²SCAN DFPT permittivity and Born charges with their ground state (3 atoms, 5×5×5 k-mesh, further k-points of its own for the field's response): 14 s on 4 vCPUs (AMD EPYC).", "r²SCAN+rVV10 single point with band energies, 2 runs (3 atoms, 5×5×5 k-mesh): 4 s (bands at 56 k-points) and 5 s (bands at 49 k-points) on 4 vCPUs (AMD EPYC).", "Together these used 2.3 vCPU-minutes."]}}